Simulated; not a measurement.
{"material": "amorphous Sc₀.₆Ca₀.₄O₁.₃ on 4H-SiC", "family": "amorphous insulators on GaN and silicon carbide", "design": {"channel": "4H-SiC", "host": "Sc", "guest": "Ca", "share": 0.4, "nitrogen": 0}, "what": "one periodic stack of amorphous Sc₀.₆Ca₀.₄O₁.₃ and 4H-SiC(0001), with two interfaces", "formula": "Ca17Sc26C120H24O68Si120", "method": "Quenched from the melt with the learned potential PET-MAD, and partly relaxed in r²SCAN with the channel's inner planes held. The barriers use this stack's line-up, HSE06 edges for the channel, and dielectric-dependent PBE0 edges for the vibrating glass. The channel is two mirrored halves, whose backs are capped with hydrogen and face each other across a gap.", "check_against_measurements": {"summary": "Barriers for holes were compared with 18 photoemission values from three groups, mostly of simple oxides on GaN. A change of insulator within one group's values was 0.63 eV off, against 1.03 eV for predicting no change, but among the metal oxides alone it was hardly better than predicting no change. Barriers for electrons failed the same check (1.6 eV off, no better than no change), and oxynitrides, the interface's own dipole and the other properties are unchecked.", "properties": {"barrier for holes": {"bar": "missed, with an error in a change of 0.63 eV, where 0.5 was allowed and predicting no change gives 1.03", "least_change_taken_as_resolved": "0.65 eV"}}, "failed": {"barrier for electrons": "an error in a change of 1.63 eV, against a bar of 0.50 and 1.60 for predicting no change"}}, "caveats": ["The hybrid's gaps of these glasses can miss those of real films by about 2 eV either way. Silica's is 9.9 eV against a measured 8.9 (Afanas'ev and Stesmans, 2000), and MgO's barriers on GaN are 2.3 eV for holes and 0.1 for electrons, against a measured 1.2 and 2.8 (Supardan and colleagues, 2019)."], "caution": "Some of these results are doubtful; see the notes after them.", "quench_ps": 13.8, "barriers_ev": {"electrons": -0.267, "holes": 2.784}, "r2scan_gap_at_one_k_point_ev": 1.817, "largest_force_left_ev_angstrom": 0.117, "structure_from_learned_potential": {"lattice_angstrom": [[9.228, 5.328, 0.0], [-9.228, 5.328, 0.0], [0.0, 0.0, 46.456]], "sites_fractional": [["Si", 0.0053, 0.506, 0.5907], ["Si", 0.1633, 0.8393, 0.588], ["Si", 0.9967, 0.0034, 0.5899], ["Si", 0.1689, 0.3376, 0.5895], ["Si", 0.3378, 0.6687, 0.5898], ["Si", 0.3299, 0.1655, 0.5897], ["Si", 0.4994, 0.5022, 0.5904], ["Si", 0.6656, 0.8366, 0.5916], ["Si", 0.4939, 0.9973, 0.5919], ["Si", 0.6661, 0.3321, 0.5893], ["Si", 0.8322, 0.6692, 0.5895], ["Si", 0.8323, 0.1675, 0.59], ["C", 0.1697, 0.6714, 0.577], ["C", 0.3327, 0.0023, 0.5758], ["C", 0.1652, 0.169, 0.5764], ["C", 0.3341, 0.5013, 0.5761], ["C", 0.5003, 0.8353, 0.5767], ["C", 0.499, 0.3342, 0.5772], ["C", 0.6653, 0.6686, 0.577], ["C", 0.8314, 0.0014, 0.5764], ["C", 0.6639, 0.1649, 0.5771], ["C", 0.835, 0.5016, 0.5769], ["C", 0.9956, 0.8362, 0.5757], ["C", 0.0009, 0.3367, 0.5772], ["Si", 0.1674, 0.6674, 0.5359], ["Si", 0.3338, 0.0005, 0.5356], ["Si", 0.1662, 0.167, 0.5357], ["Si", 0.3337, 0.5003, 0.5356], ["Si", 0.5002, 0.8339, 0.5361], ["Si", 0.4997, 0.3334, 0.536], ["Si", 0.6662, 0.6672, 0.5361], ["Si", 0.8326, 0.9998, 0.5359], ["Si", 0.6658, 0.1657, 0.5361], ["Si", 0.8338, 0.5002, 0.5359], ["Si", 0.9988, 0.834, 0.5354], ["Si", 0.0, 0.334, 0.536], ["C", 0.1667, 0.5, 0.5223], ["C", 0.3333, 0.8333, 0.5223], ["C", 0.1667, 1.0, 0.5223], ["C", 0.3333, 0.3333, 0.5223], ["C", 0.5, 0.6667, 0.5223], ["C", 0.5, 0.1667, 0.5223], ["C", 0.6667, 0.5, 0.5223], ["C", 0.8333, 0.8333, 0.5223], ["C", 0.6667, 1.0, 0.5223], ["C", 0.8333, 0.3333, 0.5223], ["C", 0.0, 0.6667, 0.5223], ["C", 0.0, 0.1667, 0.5223], ["Si", 0.1667, 0.5, 0.4815], ["Si", 0.3333, 0.8333, 0.4815], ["Si", 0.1667, 1.0, 0.4815], ["Si", 0.3333, 0.3333, 0.4815], ["Si", 0.5, 0.6667, 0.4815], ["Si", 0.5, 0.1667, 0.4815], ["Si", 0.6667, 0.5, 0.4815], ["Si", 0.8333, 0.8333, 0.4815], ["Si", 0.6667, 1.0, 0.4815], ["Si", 0.8333, 0.3333, 0.4815], ["Si", 0.0, 0.6667, 0.4815], ["Si", 0.0, 0.1667, 0.4815], ["C", 0.1667, 0.6667, 0.4679], ["C", 0.3333, 0.0, 0.4679], ["C", 0.1667, 0.1667, 0.4679], ["C", 0.3333, 0.5, 0.4679], ["C", 0.5, 0.8333, 0.4679], ["C", 0.5, 0.3333, 0.4679], ["C", 0.6667, 0.6667, 0.4679], ["C", 0.8333, 0.0, 0.4679], ["C", 0.6667, 0.1667, 0.4679], ["C", 0.8333, 0.5, 0.4679], ["C", 0.0, 0.8333, 0.4679], ["C", 0.0, 0.3333, 0.4679], ["Si", 0.1667, 0.6667, 0.4273], ["Si", 0.3333, 0.0, 0.4273], ["Si", 0.1667, 0.1667, 0.4273], ["Si", 0.3333, 0.5, 0.4273], ["Si", 0.5, 0.8333, 0.4273], ["Si", 0.5, 0.3333, 0.4273], ["Si", 0.6667, 0.6667, 0.4273], ["Si", 0.8333, 0.0, 0.4273], ["Si", 0.6667, 0.1667, 0.4273], ["Si", 0.8333, 0.5, 0.4273], ["Si", 0.0, 0.8333, 0.4273], ["Si", 0.0, 0.3333, 0.4273], ["C", 1.0, 0.5, 0.4139], ["C", 0.1667, 0.8333, 0.4139], ["C", 0.0, 0.0, 0.4139], ["C", 0.1667, 0.3333, 0.4139], ["C", 0.3333, 0.6667, 0.4139], ["C", 0.3333, 0.1667, 0.4139], ["C", 0.5, 0.5, 0.4139], ["C", 0.6667, 0.8333, 0.4139], ["C", 0.5, 1.0, 0.4139], ["C", 0.6667, 0.3333, 0.4139], ["C", 0.8333, 0.6667, 0.4139], ["C", 0.8333, 0.1667, 0.4139], ["Si", 1.0, 0.5, 0.3731], ["Si", 0.1667, 0.8333, 0.3731], ["Si", 0.0, 0.0, 0.3731], ["Si", 0.1667, 0.3333, 0.3731], ["Si", 0.3333, 0.6667, 0.3731], ["Si", 0.3333, 0.1667, 0.3731], ["Si", 0.5, 0.5, 0.3731], ["Si", 0.6667, 0.8333, 0.3731], ["Si", 0.5, 1.0, 0.3731], ["Si", 0.6667, 0.3333, 0.3731], ["Si", 0.8333, 0.6667, 0.3731], ["Si", 0.8333, 0.1667, 0.3731], ["C", 0.1667, 0.6667, 0.3595], ["C", 0.3333, 0.0, 0.3595], ["C", 0.1667, 0.1667, 0.3595], ["C", 0.3333, 0.5, 0.3595], ["C", 0.5, 0.8333, 0.3595], ["C", 0.5, 0.3333, 0.3595], ["C", 0.6667, 0.6667, 0.3595], ["C", 0.8333, 0.0, 0.3595], ["C", 0.6667, 0.1667, 0.3595], ["C", 0.8333, 0.5, 0.3595], ["C", 0.0, 0.8333, 0.3595], ["C", 0.0, 0.3333, 0.3595], ["H", 0.1667, 0.6667, 0.3365], ["H", 0.3333, 0.0, 0.3365], ["H", 0.1667, 0.1667, 0.3365], ["H", 0.3333, 0.5, 0.3365], ["H", 0.5, 0.8333, 0.3365], ["H", 0.5, 0.3333, 0.3365], ["H", 0.6667, 0.6667, 0.3365], ["H", 0.8333, 0.0, 0.3365], ["H", 0.6667, 0.1667, 0.3365], ["H", 0.8333, 0.5, 0.3365], ["H", 0.0, 0.8333, 0.3365], ["H", 0.0, 0.3333, 0.3365], ["Si", 0.0029, 0.5043, 1.0], ["Si", 0.1678, 0.8363, 0.9994], ["Si", 0.0004, 0.0035, 0.9994], ["Si", 0.1667, 0.3361, 0.9994], ["Si", 0.3348, 0.6701, 0.999], ["Si", 0.3348, 0.1716, 0.9989], ["Si", 0.5002, 0.5028, 0.9999], ["Si", 0.6666, 0.8356, 0.9998], ["Si", 0.4975, 0.0001, 0.998], ["Si", 0.668, 0.3384, 0.0008], ["Si", 0.8342, 0.6697, 0.0006], ["Si", 0.8366, 0.1689, 0.9997], ["C", 0.1691, 0.6702, 0.0134], ["C", 0.3334, 0.0035, 0.0127], ["C", 0.1667, 0.1696, 0.0129], ["C", 0.3335, 0.5021, 0.0129], ["C", 0.5002, 0.8352, 0.013], ["C", 0.5004, 0.3369, 0.0136], ["C", 0.6668, 0.6685, 0.0135], ["C", 0.8337, 0.0012, 0.0134], ["C", 0.6674, 0.1686, 0.0125], ["C", 0.8361, 0.504, 0.0137], ["C", 0.0006, 0.8365, 0.0132], ["C", 0.0017, 0.3367, 0.0133], ["Si", 0.1675, 0.6675, 0.054], ["Si", 0.3335, 0.0007, 0.0536], ["Si", 0.1666, 0.1671, 0.0538], ["Si", 0.3333, 0.5003, 0.0539], ["Si", 0.4999, 0.8338, 0.0537], ["Si", 0.4997, 0.3337, 0.0541], ["Si", 0.6666, 0.6669, 0.0542], ["Si", 0.8333, 0.0, 0.054], ["Si", 0.6665, 0.1665, 0.0536], ["Si", 0.834, 0.5007, 0.0543], ["Si", 0.0003, 0.8341, 0.054], ["Si", 0.0004, 0.3339, 0.054], ["C", 0.1667, 0.5, 0.0676], ["C", 0.3333, 0.8333, 0.0676], ["C", 0.1667, 1.0, 0.0676], ["C", 0.3333, 0.3333, 0.0676], ["C", 0.5, 0.6667, 0.0676], ["C", 0.5, 0.1667, 0.0676], ["C", 0.6667, 0.5, 0.0676], ["C", 0.8333, 0.8333, 0.0676], ["C", 0.6667, 1.0, 0.0676], ["C", 0.8333, 0.3333, 0.0676], ["C", 0.0, 0.6667, 0.0676], ["C", 0.0, 0.1667, 0.0676], ["Si", 0.1667, 0.5, 0.1084], ["Si", 0.3333, 0.8333, 0.1084], ["Si", 0.1667, 1.0, 0.1084], ["Si", 0.3333, 0.3333, 0.1084], ["Si", 0.5, 0.6667, 0.1084], ["Si", 0.5, 0.1667, 0.1084], ["Si", 0.6667, 0.5, 0.1084], ["Si", 0.8333, 0.8333, 0.1084], ["Si", 0.6667, 1.0, 0.1084], ["Si", 0.8333, 0.3333, 0.1084], ["Si", 0.0, 0.6667, 0.1084], ["Si", 0.0, 0.1667, 0.1084], ["C", 0.1667, 0.6667, 0.122], ["C", 0.3333, 0.0, 0.122], ["C", 0.1667, 0.1667, 0.122], ["C", 0.3333, 0.5, 0.122], ["C", 0.5, 0.8333, 0.122], ["C", 0.5, 0.3333, 0.122], ["C", 0.6667, 0.6667, 0.122], ["C", 0.8333, 0.0, 0.122], ["C", 0.6667, 0.1667, 0.122], ["C", 0.8333, 0.5, 0.122], ["C", 0.0, 0.8333, 0.122], ["C", 0.0, 0.3333, 0.122], ["Si", 0.1667, 0.6667, 0.1626], ["Si", 0.3333, 0.0, 0.1626], ["Si", 0.1667, 0.1667, 0.1626], ["Si", 0.3333, 0.5, 0.1626], ["Si", 0.5, 0.8333, 0.1626], ["Si", 0.5, 0.3333, 0.1626], ["Si", 0.6667, 0.6667, 0.1626], ["Si", 0.8333, 0.0, 0.1626], ["Si", 0.6667, 0.1667, 0.1626], ["Si", 0.8333, 0.5, 0.1626], ["Si", 0.0, 0.8333, 0.1626], ["Si", 0.0, 0.3333, 0.1626], ["C", 1.0, 0.5, 0.176], ["C", 0.1667, 0.8333, 0.176], ["C", 0.0, 0.0, 0.176], ["C", 0.1667, 0.3333, 0.176], ["C", 0.3333, 0.6667, 0.176], ["C", 0.3333, 0.1667, 0.176], ["C", 0.5, 0.5, 0.176], ["C", 0.6667, 0.8333, 0.176], ["C", 0.5, 1.0, 0.176], ["C", 0.6667, 0.3333, 0.176], ["C", 0.8333, 0.6667, 0.176], ["C", 0.8333, 0.1667, 0.176], ["Si", 1.0, 0.5, 0.2168], ["Si", 0.1667, 0.8333, 0.2168], ["Si", 0.0, 0.0, 0.2168], ["Si", 0.1667, 0.3333, 0.2168], ["Si", 0.3333, 0.6667, 0.2168], ["Si", 0.3333, 0.1667, 0.2168], ["Si", 0.5, 0.5, 0.2168], ["Si", 0.6667, 0.8333, 0.2168], ["Si", 0.5, 1.0, 0.2168], ["Si", 0.6667, 0.3333, 0.2168], ["Si", 0.8333, 0.6667, 0.2168], ["Si", 0.8333, 0.1667, 0.2168], ["C", 0.1667, 0.6667, 0.2304], ["C", 0.3333, 0.0, 0.2304], ["C", 0.1667, 0.1667, 0.2304], ["C", 0.3333, 0.5, 0.2304], ["C", 0.5, 0.8333, 0.2304], ["C", 0.5, 0.3333, 0.2304], ["C", 0.6667, 0.6667, 0.2304], ["C", 0.8333, 0.0, 0.2304], ["C", 0.6667, 0.1667, 0.2304], ["C", 0.8333, 0.5, 0.2304], ["C", 0.0, 0.8333, 0.2304], ["C", 0.0, 0.3333, 0.2304], ["H", 0.1667, 0.6667, 0.2534], ["H", 0.3333, 0.0, 0.2534], ["H", 0.1667, 0.1667, 0.2534], ["H", 0.3333, 0.5, 0.2534], ["H", 0.5, 0.8333, 0.2534], ["H", 0.5, 0.3333, 0.2534], ["H", 0.6667, 0.6667, 0.2534], ["H", 0.8333, 0.0, 0.2534], ["H", 0.6667, 0.1667, 0.2534], ["H", 0.8333, 0.5, 0.2534], ["H", 0.0, 0.8333, 0.2534], ["H", 0.0, 0.3333, 0.2534], ["O", 0.3414, 0.6572, 0.6253], ["Sc", 0.5024, 0.2061, 0.8828], ["O", 0.8395, 0.1655, 0.6251], ["Sc", 0.0104, 0.1938, 0.6493], ["O", 0.2151, 0.5641, 0.6837], ["Ca", 0.214, 0.7325, 0.649], ["O", 0.6724, 0.6744, 0.9164], ["O", 0.5759, 0.0759, 0.7862], ["O", 0.4932, 0.9972, 0.9634], ["O", 0.9415, 0.1417, 0.7937], ["O", 0.6628, 0.4579, 0.7913], ["O", 0.3845, 0.3009, 0.7364], ["Sc", 0.5545, 0.1202, 0.724], ["O", 0.6612, 0.983, 0.8427], ["O", 0.1494, 0.8516, 0.6226], ["O", 0.3395, 0.5209, 0.9166], ["Sc", 0.6951, 0.0176, 0.8844], ["Sc", 0.8326, 0.499, 0.6444], ["O", 0.3139, 0.7471, 0.8497], ["O", 0.2067, 0.0588, 0.7902], ["O", 0.3363, 0.6641, 0.9636], ["Sc", 0.2659, 0.1137, 0.7128], ["O", 0.137, 0.146, 0.6787], ["O", 0.0714, 0.0066, 0.7356], ["O", 0.8822, 0.5198, 0.8541], ["Sc", 0.6848, 0.4505, 0.8322], ["O", 0.0, 0.3412, 0.9126], ["O", 0.6581, 0.6266, 0.7341], ["Ca", 0.8278, 0.6849, 0.8807], ["O", 0.5038, 0.339, 0.9124], ["O", 0.5194, 0.8311, 0.8984], ["O", 0.0304, 0.6192, 0.7241], ["O", 0.6703, 0.3351, 0.625], ["Sc", 0.0236, 0.4431, 0.7046], ["Ca", 0.3251, 0.4732, 0.7295], ["Sc", 0.6405, 0.8191, 0.7253], ["O", 0.3341, 0.1858, 0.9641], ["O", 0.1656, 0.3401, 0.9633], ["Sc", 0.7087, 0.0097, 0.7968], ["O", 0.7479, 0.5224, 0.6802], ["Ca", 0.6563, 0.0127, 0.6556], ["Sc", 0.9973, 0.1731, 0.9339], ["O", 0.8297, 0.6629, 0.6251], ["O", 0.8273, 0.5169, 0.914], ["O", 0.6958, 0.2088, 0.8916], ["O", 0.0151, 0.5227, 0.6265], ["Sc", 0.3179, 0.7975, 0.89], ["O", 0.3413, 0.9979, 0.7382], ["Sc", 0.6599, 0.4952, 0.9384], ["Sc", 0.0044, 0.6744, 0.9389], ["Sc", 0.8913, 0.4117, 0.8903], ["O", 0.1743, 0.8896, 0.6832], ["O", 0.6716, 0.3536, 0.9658], ["Sc", 0.9952, 0.0003, 0.7758], ["Sc", 0.0664, 0.3509, 0.78], ["O", 0.5213, 0.246, 0.841], ["O", 0.9847, 0.4631, 0.7935], ["Ca", 0.4888, 0.3144, 0.6529], ["O", 0.7767, 0.9276, 0.7582], ["O", 0.7881, 0.8675, 0.6932], ["O", 0.996, 0.0061, 0.9638], ["O", 0.3175, 0.1562, 0.625], ["Ca", 0.5255, 0.7222, 0.8483], ["O", 0.2579, 0.7951, 0.7928], ["O", 0.1567, 0.8309, 0.9644], ["O", 0.4918, 0.5019, 0.626], ["O", 0.9528, 0.7831, 0.7761], ["O", 0.8493, 0.1708, 0.9648], ["Ca", 0.8579, 0.51, 0.7627], ["O", 0.0018, 0.0173, 0.6256], ["Ca", 0.6965, 0.6814, 0.784], ["Sc", 0.3752, 0.7031, 0.7798], ["O", 0.6724, 0.6244, 0.8423], ["Ca", 0.0924, 0.6328, 0.8259], ["Ca", 0.6707, 0.1751, 0.9428], ["O", 0.8345, 0.0053, 0.9107], ["Sc", 0.3335, 0.3383, 0.9348], ["O", 0.2785, 0.4915, 0.7813], ["Ca", 0.4631, 0.2405, 0.7791], ["Sc", 0.8368, 0.8489, 0.9377], ["Sc", 0.1565, 0.0025, 0.6499], ["Ca", 0.9252, 0.767, 0.713], ["O", 0.5611, 0.7821, 0.8001], ["O", 0.5016, 0.5073, 0.9639], ["O", 0.1698, 0.1826, 0.9155], ["Sc", 0.505, 0.6947, 0.9346], ["O", 0.3562, 0.0007, 0.8886], ["O", 0.9243, 0.2558, 0.6811], ["O", 0.0656, 0.3422, 0.7356], ["O", 0.4215, 0.7172, 0.7383], ["O", 0.1744, 0.3457, 0.6259], ["Sc", 0.3288, 0.5049, 0.653], ["Ca", 0.2103, 0.008, 0.9309], ["Sc", 0.1795, 0.893, 0.7692], ["O", 0.4716, 0.1948, 0.6934], ["O", 0.597, 0.9782, 0.7058], ["Ca", 0.6836, 0.6907, 0.6576], ["O", 0.9869, 0.8243, 0.915], ["O", 0.6779, 0.3277, 0.7358], ["Sc", 0.5859, 0.4295, 0.7142], ["O", 0.6672, 0.8414, 0.6265], ["O", 0.8329, 0.6704, 0.9646], ["O", 0.0139, 0.5167, 0.9647], ["O", 0.4544, 0.4885, 0.6833], ["Ca", 0.4317, 0.9846, 0.8266], ["Sc", 0.1658, 0.5075, 0.9364], ["Ca", 0.2764, 0.7827, 0.7134], ["O", 0.135, 0.646, 0.9094], ["O", 0.6668, 0.8271, 0.9644], ["O", 0.4812, 0.9862, 0.6266], ["Ca", 0.9404, 0.1014, 0.714]]}, "structure_after_r2scan": {"lattice_angstrom": [[9.228, 5.328, 0.0], [-9.228, 5.328, 0.0], [0.0, 0.0, 46.456]], "sites_fractional": [["Si", 0.0047, 0.5019, 0.5902], ["Si", 0.1645, 0.8352, 0.5881], ["Si", 0.9972, 0.9995, 0.5899], ["Si", 0.1685, 0.334, 0.5897], ["Si", 0.3381, 0.6661, 0.5903], ["Si", 0.3293, 0.1618, 0.5896], ["Si", 0.4999, 0.4989, 0.5904], ["Si", 0.6657, 0.834, 0.5918], ["Si", 0.4951, 0.9959, 0.5917], ["Si", 0.6651, 0.3286, 0.5892], ["Si", 0.8326, 0.6664, 0.5895], ["Si", 0.833, 0.1648, 0.5902], ["C", 0.1698, 0.6679, 0.577], ["C", 0.3326, 0.9993, 0.5758], ["C", 0.165, 0.1661, 0.5765], ["C", 0.3341, 0.4988, 0.5764], ["C", 0.5003, 0.8328, 0.577], ["C", 0.4985, 0.3311, 0.5771], ["C", 0.6658, 0.6664, 0.5772], ["C", 0.8318, 0.9986, 0.5766], ["C", 0.6651, 0.163, 0.577], ["C", 0.8344, 0.4987, 0.5769], ["C", 0.9968, 0.8332, 0.5759], ["C", 0.001, 0.3337, 0.5771], ["Si", 0.1676, 0.6669, 0.5359], ["Si", 0.3337, 1.0, 0.5356], ["Si", 0.1662, 0.1665, 0.5357], ["Si", 0.3336, 0.4998, 0.5357], ["Si", 0.5001, 0.8333, 0.5363], ["Si", 0.4995, 0.3328, 0.5359], ["Si", 0.6663, 0.6669, 0.5362], ["Si", 0.8326, 0.9993, 0.536], ["Si", 0.6661, 0.1654, 0.5361], ["Si", 0.8337, 0.4996, 0.5359], ["Si", 0.9989, 0.8335, 0.5355], ["Si", 0.0001, 0.3333, 0.536], ["C", 0.1667, 0.5, 0.5223], ["C", 0.3333, 0.8333, 0.5223], ["C", 0.1667, 1.0, 0.5223], ["C", 0.3333, 0.3333, 0.5223], ["C", 0.5, 0.6667, 0.5223], ["C", 0.5, 0.1667, 0.5223], ["C", 0.6667, 0.5, 0.5223], ["C", 0.8333, 0.8333, 0.5223], ["C", 0.6667, 1.0, 0.5223], ["C", 0.8333, 0.3333, 0.5223], ["C", 0.0, 0.6667, 0.5223], ["C", 0.0, 0.1667, 0.5223], ["Si", 0.1667, 0.5, 0.4815], ["Si", 0.3333, 0.8333, 0.4815], ["Si", 0.1667, 1.0, 0.4815], ["Si", 0.3333, 0.3333, 0.4815], ["Si", 0.5, 0.6667, 0.4815], ["Si", 0.5, 0.1667, 0.4815], ["Si", 0.6667, 0.5, 0.4815], ["Si", 0.8333, 0.8333, 0.4815], ["Si", 0.6667, 1.0, 0.4815], ["Si", 0.8333, 0.3333, 0.4815], ["Si", 0.0, 0.6667, 0.4815], ["Si", 0.0, 0.1667, 0.4815], ["C", 0.1667, 0.6667, 0.4679], ["C", 0.3333, 0.0, 0.4679], ["C", 0.1667, 0.1667, 0.4679], ["C", 0.3333, 0.5, 0.4679], ["C", 0.5, 0.8333, 0.4679], ["C", 0.5, 0.3333, 0.4679], ["C", 0.6667, 0.6667, 0.4679], ["C", 0.8333, 0.0, 0.4679], ["C", 0.6667, 0.1667, 0.4679], ["C", 0.8333, 0.5, 0.4679], ["C", 0.0, 0.8333, 0.4679], ["C", 0.0, 0.3333, 0.4679], ["Si", 0.1667, 0.6667, 0.4273], ["Si", 0.3333, 0.0, 0.4273], ["Si", 0.1667, 0.1667, 0.4273], ["Si", 0.3333, 0.5, 0.4273], ["Si", 0.5, 0.8333, 0.4273], ["Si", 0.5, 0.3333, 0.4273], ["Si", 0.6667, 0.6667, 0.4273], ["Si", 0.8333, 0.0, 0.4273], ["Si", 0.6667, 0.1667, 0.4273], ["Si", 0.8333, 0.5, 0.4273], ["Si", 0.0, 0.8333, 0.4273], ["Si", 0.0, 0.3333, 0.4273], ["C", 1.0, 0.5, 0.4139], ["C", 0.1667, 0.8333, 0.4139], ["C", 0.0, 0.0, 0.4139], ["C", 0.1667, 0.3333, 0.4139], ["C", 0.3333, 0.6667, 0.4139], ["C", 0.3333, 0.1667, 0.4139], ["C", 0.5, 0.5, 0.4139], ["C", 0.6667, 0.8333, 0.4139], ["C", 0.5, 1.0, 0.4139], ["C", 0.6667, 0.3333, 0.4139], ["C", 0.8333, 0.6667, 0.4139], ["C", 0.8333, 0.1667, 0.4139], ["Si", 1.0, 0.5, 0.3731], ["Si", 0.1667, 0.8333, 0.3731], ["Si", 0.0, 0.0, 0.3731], ["Si", 0.1667, 0.3333, 0.3731], ["Si", 0.3333, 0.6667, 0.3731], ["Si", 0.3333, 0.1667, 0.3731], ["Si", 0.5, 0.5, 0.3731], ["Si", 0.6667, 0.8333, 0.3731], ["Si", 0.5, 1.0, 0.3731], ["Si", 0.6667, 0.3333, 0.3731], ["Si", 0.8333, 0.6667, 0.3731], ["Si", 0.8333, 0.1667, 0.3731], ["C", 0.1667, 0.6667, 0.3595], ["C", 0.3333, 0.0, 0.3595], ["C", 0.1667, 0.1667, 0.3595], ["C", 0.3333, 0.5, 0.3595], ["C", 0.5, 0.8333, 0.3595], ["C", 0.5, 0.3333, 0.3595], ["C", 0.6667, 0.6667, 0.3595], ["C", 0.8333, 0.0, 0.3595], ["C", 0.6667, 0.1667, 0.3595], ["C", 0.8333, 0.5, 0.3595], ["C", 0.0, 0.8333, 0.3595], ["C", 0.0, 0.3333, 0.3595], ["H", 0.1667, 0.6667, 0.3365], ["H", 0.3333, 0.0, 0.3365], ["H", 0.1667, 0.1667, 0.3365], ["H", 0.3333, 0.5, 0.3365], ["H", 0.5, 0.8333, 0.3365], ["H", 0.5, 0.3333, 0.3365], ["H", 0.6667, 0.6667, 0.3365], ["H", 0.8333, 0.0, 0.3365], ["H", 0.6667, 0.1667, 0.3365], ["H", 0.8333, 0.5, 0.3365], ["H", 0.0, 0.8333, 0.3365], ["H", 0.0, 0.3333, 0.3365], ["Si", 0.0021, 0.5015, 0.0003], ["Si", 0.1664, 0.8334, 0.9998], ["Si", 0.9993, 0.0005, 0.9997], ["Si", 0.1661, 0.3333, 0.9998], ["Si", 0.3343, 0.6677, 0.9993], ["Si", 0.3336, 0.1686, 0.9992], ["Si", 0.4998, 0.5002, 1.0], ["Si", 0.6661, 0.8333, 0.9998], ["Si", 0.4959, 0.9974, 0.9982], ["Si", 0.6672, 0.3356, 0.0009], ["Si", 0.8331, 0.6667, 0.0007], ["Si", 0.8359, 0.1665, 1.0], ["C", 0.1686, 0.6681, 0.0134], ["C", 0.3321, 0.0009, 0.0128], ["C", 0.1659, 0.167, 0.013], ["C", 0.3331, 0.4999, 0.0129], ["C", 0.4999, 0.8333, 0.0129], ["C", 0.4997, 0.3344, 0.0136], ["C", 0.6662, 0.6664, 0.0134], ["C", 0.8329, 0.999, 0.0135], ["C", 0.6665, 0.1662, 0.0125], ["C", 0.8353, 0.5016, 0.0137], ["C", 0.9995, 0.8339, 0.0132], ["C", 0.0011, 0.3344, 0.0134], ["Si", 0.1674, 0.6671, 0.054], ["Si", 0.3331, 0.0001, 0.0536], ["Si", 0.1663, 0.1665, 0.0539], ["Si", 0.3332, 0.4998, 0.0539], ["Si", 0.4998, 0.8333, 0.0537], ["Si", 0.4996, 0.3333, 0.0541], ["Si", 0.6664, 0.6664, 0.0541], ["Si", 0.833, 0.9996, 0.054], ["Si", 0.6663, 0.1661, 0.0536], ["Si", 0.8339, 0.5004, 0.0543], ["Si", 0.9999, 0.8336, 0.054], ["Si", 0.0003, 0.3335, 0.0541], ["C", 0.1667, 0.5, 0.0676], ["C", 0.3333, 0.8333, 0.0676], ["C", 0.1667, 1.0, 0.0676], ["C", 0.3333, 0.3333, 0.0676], ["C", 0.5, 0.6667, 0.0676], ["C", 0.5, 0.1667, 0.0676], ["C", 0.6667, 0.5, 0.0676], ["C", 0.8333, 0.8333, 0.0676], ["C", 0.6667, 1.0, 0.0676], ["C", 0.8333, 0.3333, 0.0676], ["C", 0.0, 0.6667, 0.0676], ["C", 0.0, 0.1667, 0.0676], ["Si", 0.1667, 0.5, 0.1084], ["Si", 0.3333, 0.8333, 0.1084], ["Si", 0.1667, 1.0, 0.1084], ["Si", 0.3333, 0.3333, 0.1084], ["Si", 0.5, 0.6667, 0.1084], ["Si", 0.5, 0.1667, 0.1084], ["Si", 0.6667, 0.5, 0.1084], ["Si", 0.8333, 0.8333, 0.1084], ["Si", 0.6667, 1.0, 0.1084], ["Si", 0.8333, 0.3333, 0.1084], ["Si", 0.0, 0.6667, 0.1084], ["Si", 0.0, 0.1667, 0.1084], ["C", 0.1667, 0.6667, 0.122], ["C", 0.3333, 0.0, 0.122], ["C", 0.1667, 0.1667, 0.122], ["C", 0.3333, 0.5, 0.122], ["C", 0.5, 0.8333, 0.122], ["C", 0.5, 0.3333, 0.122], ["C", 0.6667, 0.6667, 0.122], ["C", 0.8333, 0.0, 0.122], ["C", 0.6667, 0.1667, 0.122], ["C", 0.8333, 0.5, 0.122], ["C", 0.0, 0.8333, 0.122], ["C", 0.0, 0.3333, 0.122], ["Si", 0.1667, 0.6667, 0.1626], ["Si", 0.3333, 0.0, 0.1626], ["Si", 0.1667, 0.1667, 0.1626], ["Si", 0.3333, 0.5, 0.1626], ["Si", 0.5, 0.8333, 0.1626], ["Si", 0.5, 0.3333, 0.1626], ["Si", 0.6667, 0.6667, 0.1626], ["Si", 0.8333, 0.0, 0.1626], ["Si", 0.6667, 0.1667, 0.1626], ["Si", 0.8333, 0.5, 0.1626], ["Si", 0.0, 0.8333, 0.1626], ["Si", 0.0, 0.3333, 0.1626], ["C", 1.0, 0.5, 0.176], ["C", 0.1667, 0.8333, 0.176], ["C", 0.0, 0.0, 0.176], ["C", 0.1667, 0.3333, 0.176], ["C", 0.3333, 0.6667, 0.176], ["C", 0.3333, 0.1667, 0.176], ["C", 0.5, 0.5, 0.176], ["C", 0.6667, 0.8333, 0.176], ["C", 0.5, 1.0, 0.176], ["C", 0.6667, 0.3333, 0.176], ["C", 0.8333, 0.6667, 0.176], ["C", 0.8333, 0.1667, 0.176], ["Si", 1.0, 0.5, 0.2168], ["Si", 0.1667, 0.8333, 0.2168], ["Si", 0.0, 0.0, 0.2168], ["Si", 0.1667, 0.3333, 0.2168], ["Si", 0.3333, 0.6667, 0.2168], ["Si", 0.3333, 0.1667, 0.2168], ["Si", 0.5, 0.5, 0.2168], ["Si", 0.6667, 0.8333, 0.2168], ["Si", 0.5, 1.0, 0.2168], ["Si", 0.6667, 0.3333, 0.2168], ["Si", 0.8333, 0.6667, 0.2168], ["Si", 0.8333, 0.1667, 0.2168], ["C", 0.1667, 0.6667, 0.2304], ["C", 0.3333, 0.0, 0.2304], ["C", 0.1667, 0.1667, 0.2304], ["C", 0.3333, 0.5, 0.2304], ["C", 0.5, 0.8333, 0.2304], ["C", 0.5, 0.3333, 0.2304], ["C", 0.6667, 0.6667, 0.2304], ["C", 0.8333, 0.0, 0.2304], ["C", 0.6667, 0.1667, 0.2304], ["C", 0.8333, 0.5, 0.2304], ["C", 0.0, 0.8333, 0.2304], ["C", 0.0, 0.3333, 0.2304], ["H", 0.1667, 0.6667, 0.2534], ["H", 0.3333, 0.0, 0.2534], ["H", 0.1667, 0.1667, 0.2534], ["H", 0.3333, 0.5, 0.2534], ["H", 0.5, 0.8333, 0.2534], ["H", 0.5, 0.3333, 0.2534], ["H", 0.6667, 0.6667, 0.2534], ["H", 0.8333, 0.0, 0.2534], ["H", 0.6667, 0.1667, 0.2534], ["H", 0.8333, 0.5, 0.2534], ["H", 0.0, 0.8333, 0.2534], ["H", 0.0, 0.3333, 0.2534], ["O", 0.3405, 0.6525, 0.6259], ["Sc", 0.4979, 0.1911, 0.883], ["O", 0.8428, 0.1633, 0.6254], ["Sc", 0.0105, 0.1828, 0.6494], ["O", 0.2157, 0.5442, 0.684], ["Ca", 0.2008, 0.7113, 0.6498], ["O", 0.6718, 0.6663, 0.916], ["O", 0.5846, 0.0565, 0.7858], ["O", 0.49, 0.9937, 0.9637], ["O", 0.9508, 0.1165, 0.7939], ["O", 0.6704, 0.4348, 0.7913], ["O", 0.395, 0.2785, 0.7358], ["Sc", 0.5628, 0.1002, 0.7227], ["O", 0.664, 0.9641, 0.8424], ["O", 0.152, 0.8417, 0.6228], ["O", 0.3384, 0.5137, 0.9168], ["Sc", 0.6946, 0.0055, 0.8846], ["Sc", 0.8321, 0.4913, 0.6435], ["O", 0.3166, 0.7336, 0.8498], ["O", 0.218, 0.0298, 0.7899], ["O", 0.3358, 0.6594, 0.9637], ["Sc", 0.2726, 0.0888, 0.7121], ["O", 0.1441, 0.1339, 0.6793], ["O", 0.0797, 0.9797, 0.736], ["O", 0.8845, 0.503, 0.8538], ["Sc", 0.687, 0.4292, 0.8325], ["O", 0.0003, 0.3343, 0.9132], ["O", 0.6717, 0.6053, 0.7352], ["Ca", 0.8295, 0.6724, 0.8809], ["O", 0.5022, 0.3267, 0.9124], ["O", 0.5201, 0.8216, 0.8986], ["O", 0.0447, 0.6063, 0.7255], ["O", 0.6676, 0.33, 0.6249], ["Sc", 0.0272, 0.4244, 0.7061], ["Ca", 0.3277, 0.4446, 0.7288], ["Sc", 0.6494, 0.7918, 0.7259], ["O", 0.3323, 0.1805, 0.9643], ["O", 0.1651, 0.3347, 0.9635], ["Sc", 0.7144, 0.987, 0.7969], ["O", 0.7615, 0.5173, 0.6808], ["Ca", 0.653, 0.0086, 0.655], ["Sc", 0.9964, 0.1662, 0.9348], ["O", 0.8314, 0.6584, 0.6252], ["O", 0.8258, 0.5071, 0.9139], ["O", 0.6922, 0.1952, 0.8918], ["O", 0.0127, 0.5136, 0.6262], ["Sc", 0.318, 0.7847, 0.8903], ["O", 0.3516, 0.9776, 0.7373], ["Sc", 0.6583, 0.4868, 0.9384], ["Sc", 0.0032, 0.6676, 0.9394], ["Sc", 0.8892, 0.399, 0.8908], ["O", 0.1783, 0.8773, 0.6833], ["O", 0.6705, 0.3479, 0.9659], ["Sc", 0.0051, 0.9751, 0.7765], ["Sc", 0.0738, 0.3269, 0.7806], ["O", 0.5227, 0.2252, 0.8408], ["O", 0.9954, 0.4426, 0.7937], ["Ca", 0.4863, 0.3028, 0.6529], ["O", 0.7829, 0.9045, 0.7585], ["O", 0.798, 0.8484, 0.6942], ["O", 0.9938, 0.9998, 0.9639], ["O", 0.3158, 0.1505, 0.6249], ["Ca", 0.5286, 0.706, 0.8494], ["O", 0.2639, 0.7688, 0.7917], ["O", 0.1537, 0.8249, 0.9646], ["O", 0.4943, 0.496, 0.626], ["O", 0.9597, 0.7605, 0.7789], ["O", 0.8478, 0.1667, 0.965], ["Ca", 0.8669, 0.4914, 0.7634], ["O", 0.0031, 0.0092, 0.6259], ["Ca", 0.7017, 0.6585, 0.7855], ["Sc", 0.3792, 0.6732, 0.7801], ["O", 0.6735, 0.6039, 0.8416], ["Ca", 0.0955, 0.615, 0.826], ["Ca", 0.6685, 0.168, 0.9431], ["O", 0.8341, 0.9993, 0.9111], ["Sc", 0.332, 0.33, 0.935], ["O", 0.2861, 0.4616, 0.7816], ["Ca", 0.4704, 0.2167, 0.779], ["Sc", 0.8362, 0.8415, 0.9377], ["Sc", 0.1592, 0.9926, 0.6495], ["Ca", 0.9349, 0.7446, 0.711], ["O", 0.5651, 0.7604, 0.8007], ["O", 0.5016, 0.503, 0.9637], ["O", 0.1683, 0.1747, 0.9158], ["Sc", 0.5045, 0.686, 0.9355], ["O", 0.3545, 0.9869, 0.8891], ["O", 0.9235, 0.234, 0.683], ["O", 0.0718, 0.3209, 0.7362], ["O", 0.4299, 0.6871, 0.7387], ["O", 0.1734, 0.3381, 0.6262], ["Sc", 0.3323, 0.4959, 0.6525], ["Ca", 0.2105, 0.0008, 0.9316], ["Sc", 0.184, 0.864, 0.7677], ["O", 0.4829, 0.1788, 0.6924], ["O", 0.5814, 0.9416, 0.7045], ["Ca", 0.6855, 0.6846, 0.6569], ["O", 0.986, 0.8165, 0.9148], ["O", 0.6933, 0.3097, 0.7345], ["Sc", 0.598, 0.4114, 0.7142], ["O", 0.667, 0.8378, 0.6269], ["O", 0.8309, 0.6643, 0.9645], ["O", 0.0122, 0.5107, 0.9649], ["O", 0.4582, 0.4755, 0.6832], ["Ca", 0.4367, 0.9647, 0.8259], ["Sc", 0.1656, 0.5017, 0.9372], ["Ca", 0.305, 0.7691, 0.7122], ["O", 0.1347, 0.639, 0.91], ["O", 0.6667, 0.8229, 0.9644], ["O", 0.4855, 0.9901, 0.6263], ["Ca", 0.9521, 0.0807, 0.7142]]}, "definitions": "The barrier for holes is the channel's valence edge less the insulator's, and that for electrons is the insulator's conduction edge less the channel's. By our own rule, the glass's valence edge passes over one filled level for every 20 anions, which in oxides usually puts it 0.2 to 0.7 eV under the highest, and with nitrogen can put it further. Its conduction edge passes over up to as many empty levels that are spread over fewer than ten atoms.", "notes_on_the_results": {"known_limit": "Against 12 measured cases on GaN and SiC, ten of this method's conduction edges were within about 0.8 eV, as often high as low. MgO's was about 3 eV too low, and that of an oxide of Al and Ti 1.5 eV too high. So a change in the barrier for electrons between insulators was no better than predicting none. "}, "run_times": ["r²SCAN and HSE06 on the channel's crystal (8 atoms): 8 s on 16 vCPUs (Intel Xeon).", "melt, quench and vibrations of the glass with PET-MAD, 6 runs (108 atoms): 1,747 to 2,456 s each on 4 vCPUs (AMD EPYC).", "r²SCAN relaxation of the glass in the DFT code, 6 runs (108 atoms): 150 to 743 s each on 16 vCPUs (AMD EPYC, Intel Xeon).", "levels of the glass in the DFT code, once with HSE06 and twice with dielectric-dependent PBE0, 6 runs (108 atoms): 341 to 473 s each on 16 vCPUs (AMD EPYC, Intel Xeon).", "melt and quench of the insulator on the channel with PET-MAD, 10 runs (279 atoms): 805 to 2,289 s each on 16 vCPUs (AMD EPYC, Intel Xeon).", "r²SCAN relaxation of the stack in the DFT code, 10 runs (375 atoms): 198 to 532 s each on 16 vCPUs (AMD EPYC, Intel Xeon)."]}